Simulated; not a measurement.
{"title": "On bare amorphous Al₂O₃, TiF₄ converts the oxide: one Al atom leaves with F ligands, and the rest of the reagent stays", "sort": "conversion", "process": "A model of a step in thermal atomic layer etching. Materials and reagents are varied systematically, so this pair needn't be a known or workable etch.", "surface": "bare amorphous Al₂O₃. The reacting atom is one of the top Al atoms, chosen for its low coordination. It starts with 3 O as neighbours.", "notation": "Each energy is that of its equation's right side less the left, so it's negative where energy is released. What isn't in square brackets is a gas.", "series": [{"series": "On oxides, TiF₄ converts the oxide: a metal atom leaves with F ligands, and the rest of the reagent stays", "what_changes": "the surface", "here": "bare amorphous Al₂O₃"}, {"series": "On bare amorphous Al₂O₃, a reagent converts the oxide: one Al atom leaves with F ligands, and the rest of the reagent stays", "what_changes": "the reagent", "here": "TiF₄"}], "method": {"slab": "The slab was cut from a glass that the learned potential PET-MAD-S 1.6 quenched from the melt, and that r²SCAN+rVV10 relaxed to zero stress. Its lower part is held, and carries three split water molecules. That potential placed the water, and annealed the slab, and r²SCAN+rVV10 then chose among several forms. For this record DFT relaxed all but the 52 held atoms of the slab's 99 (Al₃₆H₆O₅₇), in a periodic cell of 10.36 by 10.70 Å at 90° (1.11 nm²) that is 30 Å high.", "dft": "Plane-wave PAW DFT in our DFT code, with a cutoff of 570 eV (around which the plane waves fade out), the Γ point alone, Gaussian smearing of 0.02 eV and a dipole correction. Each gas is one molecule in a box, at the same cutoff. Structures were converged on r²SCAN+rVV10's own forces, to 0.03 eV/Å unless a doubt says otherwise, by our optimiser, in which a learned potential only chooses the next point. Each energy is then a single point with a search for lower electronic states, magnetic ones included. The values in HSE06-D3(BJ), rev-vdW-DF2, RPBE and ωB97M-V are such single points on r²SCAN+rVV10's structures, and not those methods' own minima or saddles. RPBE has no dispersion term, so can put a state that dispersion binds, as it does a large adsorbed molecule, far too high.", "search": "Each changed surface was searched with the potential PET-MAD-S 1.6, learned from r²SCAN without spin, with D3(BJ) added, in 576 relaxations from random starts, short hot dynamics, ligands placed anew and hops of anions. Only forms in which every ligand is whole and bonded to some metal atom or the new centre, and no other metal atom has moved by over 1.6 Å, were counted. Those counts include a deeper search, from new starts and with more moves of anions, for the surface with 1 Ti in place of its Al atom, and 1 F adsorbed. Molecules' shapes and spins were searched with the learned potential OrbMol-v2. DFT relaxed the lowest one or few of each, and its own lowest is given. A lower form may exist."}, "known_errors": ["This sort of step hasn't been checked against measurements on surfaces.", "A search with twice the effort and another seed led DFT to a form of one of the changed surfaces over 0.1 eV lower in 11 of 46 repeated cases (by up to 1.33 eV). Those repeats were made without any deeper search. On halides, slabs with 1.5 to 2.1 times the atoms changed 12 cases' energies by 0.076 eV on average (2.1% of their mean size), and by at most 0.22. VASP, on the same structures and where it found the same total moments, changed 26 cases' energies by 0.035 eV on average (1.3% of their mean size), and by at most 0.18. A finer k-mesh changed 24 cases' energies by 0.007 eV on average (0.2% of their mean size), and by at most 0.08.", "With two or more ligands on the atom, one search alone can miss a far lower form. ", "Molecules and crystals passed our check of the changes between like cases, against measured or tabulated enthalpies, which include the vibrations that these energies lack. r²SCAN+rVV10's mean errors, with their shares of the enthalpies' mean size, were 0.17 eV (5%) for 19 sublimations of halides, 0.10 eV (9%) for 13 gaseous dimers and adducts, 0.31 eV (33%) for 9 gas reactions that each exchange two to four F for Cl (half of it from InF₃ alone) and 0.33 eV (35%) for 4 reactions that form gaseous acetylacetonates. In the first two groups its values mostly lie above the enthalpies. On r²SCAN+rVV10's structures the four shares were 4, 8, 50 and 52% in HSE06-D3(BJ); 11, 10, 39 and 46% in rev-vdW-DF2; 43, 42, 41 and 53% in RPBE; 4, 5, 35 and 24% in ωB97M-V.", "Energies are electronic ones, extrapolated to no smearing, with no zero-point, thermal or entropy terms and no spin–orbit coupling. They hold for this slab and coverage, and the slab's size wasn't varied for this case.", "These are differences between minima. No barrier was calculated, nor any decomposition of the ligands, and each gas is the one written molecule, though some would condense or form larger ones.", "A conversion counts from the free reagent and the bare surface, so it includes the binding of all that stays. The merely adsorbed reagent may lie far lower, so a negative value doesn't show that the oxide is etched."], "doubts": ["This is one patch of 1.1 nm² of one glass, whose sites differ from each other and from other patches'."], "values": [{"quantity": "energy of the conversion", "definition": "[the starting surface] + TiF₄ → [the surface with 1 Ti in place of its Al atom, and 1 F adsorbed] + AlF₃", "eV": {"r²SCAN+rVV10": -0.67, "HSE06-D3(BJ)": -0.7, "rev-vdW-DF2": -0.51, "RPBE": 0.09, "ωB97M-V": -0.66}, "agreement": "The 4 methods with dispersion agree on the sign, and span 0.19 eV, or 28% of r²SCAN+rVV10's value. RPBE, without dispersion, has the opposite sign to r²SCAN+rVV10."}], "states": {"about": "All of these are r²SCAN+rVV10's, unless a key names another method. An atom's number is its place in the cell, and a bonded neighbour is any atom within about 1.3 times the sum of the covalent radii. A slab's gap and edges are those of the whole thin slab at its k-points, surface states and underside included, so they aren't the material's own. Where a molecule has no bound empty level, its LUMO is a state of its box. The dipole is the whole cell's, and is positive where its positive end is on top. Numbers differ from state to state. Positions are those of the reacting atom, its ligands and their bonded neighbours, or of the atoms around a vacancy, with the vacuum along +z.", "each": [{"state": "the starting surface", "formula": "Al₃₆H₆O₅₇", "bonded_neighbours_Å": {"Al88": "O71 1.67, O82 1.67, O61 1.76"}, "bonds_that_tie_it_to_the_surface_Å": {"Al88": [1.67, 1.67, 1.76]}, "bader_charges_e": {"Al88": 2.54}, "gap_eV": {"r²SCAN+rVV10": 4.33, "HSE06-D3(BJ)": 5.39}, "band_edges_from_the_vacuum_eV": {"r²SCAN+rVV10": {"highest_filled": -7.2, "lowest_empty": -2.87}, "HSE06-D3(BJ)": {"highest_filled": -8.03, "lowest_empty": -2.64}}, "dipole_e_Å": -0.65}, {"state": "TiF₄", "formula": "TiF₄", "bonded_neighbours_Å": {"Ti1": "F4 1.75, F5 1.75, F3 1.75, F2 1.75"}, "bader_charges_e": {"Ti1": 2.42, "F5": -0.61}}, {"state": "the surface with 1 Ti in place of its Al atom, and 1 F adsorbed", "formula": "Al₃₅TiH₆O₅₇F", "other_starts_relaxed_by_dft_lie_higher_by_eV": [0.03, 0.12, 0.36, 0.48, 0.58, 0.58], "bonded_neighbours_Å": {"Ti99": "O71 1.75, O82 1.78, O61 1.89, O50 2.22, O56 2.30, O70 2.46"}, "bonds_that_tie_it_to_the_surface_Å": {"Ti99": [1.75, 1.78, 1.89, 2.22, 2.3, 2.46]}, "ligands'_bonds_to_metal_atoms_Å": ["F: F100–Al75 1.83, F100–Al84 1.99"], "bader_charges_e": {"Ti99": 2.23, "F100": -0.91}, "gap_eV": {"r²SCAN+rVV10": 3.89, "HSE06-D3(BJ)": 5.31}, "band_edges_from_the_vacuum_eV": {"r²SCAN+rVV10": {"highest_filled": -7.49, "lowest_empty": -3.6}, "HSE06-D3(BJ)": {"highest_filled": -8.32, "lowest_empty": -3.01}}, "dipole_e_Å": -0.81}, {"state": "AlF₃", "formula": "AlF₃", "bonded_neighbours_Å": {"Al1": "F4 1.63, F3 1.63, F2 1.63"}, "bader_charges_e": {"Al1": 2.6, "F2": -0.87, "F3": -0.87, "F4": -0.87}, "homo_lumo_gap_eV": {"r²SCAN+rVV10": 8.18, "HSE06-D3(BJ)": 9.33}}]}, "run_times": ["r²SCAN+rVV10 relaxation in our DFT code, with the learned potential PET-MAD choosing the steps, 8 runs (99 to 100 atoms): 34 to 145 s each on 16 vCPUs (AMD EPYC, Intel Xeon).", "r²SCAN+rVV10 single point in our DFT code, with a search for lower electronic states, 8 runs (99 to 100 atoms): 62 to 410 s each on 16 vCPUs (AMD EPYC, Intel Xeon).", "search for low forms with the learned potential PET-MAD and D3(BJ), 4 runs (100 to 101 atoms): 1,783 to 4,517 s each on 16 vCPUs (AMD EPYC).", "search for low forms with the learned potential PET-MAD and D3(BJ), 2 runs (99 atoms): 2,168 to 2,262 s each on 32 vCPUs (AMD EPYC).", "rev-vdW-DF2 single point in our DFT code, with a search for lower electronic states, 2 runs (99 to 100 atoms): 31 to 41 s each on 16 vCPUs (AMD EPYC).", "RPBE single point in our DFT code, with a search for lower electronic states, 2 runs (99 to 100 atoms): 20 to 36 s each on 16 vCPUs (AMD EPYC).", "HSE06-D3(BJ) single point in our DFT code, with a search for lower electronic states (99 atoms): 18 s on one H200.", "ωB97M-V single point in our DFT code, with a search for lower electronic states (99 atoms): 24 s on one H200.", "search for a molecule's low forms with the learned potential OrbMol-v2, 2 runs (4 to 5 atoms): 13 to 21 s each on 8 vCPUs (AMD EPYC, Intel Xeon).", "r²SCAN+rVV10 relaxation of a molecule in our DFT code, with the learned potential OrbMol-v2 choosing the steps, 2 runs (4 to 5 atoms): 13 to 35 s each on 16 vCPUs (AMD EPYC).", "r²SCAN+rVV10 single point of a molecule in our DFT code, with a search for lower electronic states, 2 runs (4 to 5 atoms): 29 to 60 s each on 8 vCPUs (AMD EPYC).", "rev-vdW-DF2 single point of a molecule in our DFT code, with a search for lower electronic states, 2 runs (4 to 5 atoms): 18 to 32 s each on 8 vCPUs (AMD EPYC).", "RPBE single point of a molecule in our DFT code, with a search for lower electronic states, 2 runs (4 to 5 atoms): 10 to 19 s each on 8 vCPUs (AMD EPYC).", "HSE06-D3(BJ) single point of a molecule in our DFT code, with a search for lower electronic states (5 atoms): 11 s on one H200.", "ωB97M-V single point of a molecule in our DFT code, with a search for lower electronic states (5 atoms): 10 s on one H200.", "HSE06-D3(BJ) single point in our DFT code, with a search for lower electronic states (100 atoms): 23 s on one H100.", "ωB97M-V single point in our DFT code, with a search for lower electronic states (100 atoms): 22 s on one H100.", "HSE06-D3(BJ) single point of a molecule in our DFT code, with a search for lower electronic states (4 atoms): 20 s on 8 vCPUs (AMD EPYC).", "ωB97M-V single point of a molecule in our DFT code, with a search for lower electronic states (4 atoms): 63 s on 8 vCPUs (AMD EPYC)."]}